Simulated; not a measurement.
{"formula": "Mn2Nb3VO12", "space_group": "Pc", "property": "relaxed structure and formation energy", "method": {"name": "r²SCAN+U (U = 1.7 eV on Mn and 1 eV on V)", "program": "dft", "known_error": "On oxides and halides with a U in our tests, it missed measured formation enthalpies by 0.03 eV per atom and volumes by 1% on average. Its competing phases and elements may have used any of our builds. Put on one zero, their energies agreed within 0.13 meV per atom in nine of ten, but about one magnetic run in fifty ended in another state."}, "notes": ["A learned potential took the relaxation's first steps, and DFT finished it. No distortion of lower symmetry was looked for, except any that an order of spins or orbitals brings, so the crystal may be unstable against one.", "The hull is built from a list of measured and predicted phases of these elements, in the same method. Most of those were relaxed by a learned potential and then loosely by DFT, which in a few left the potential's cell as it was.", "The energies of the metals with a U, and of O₂, F₂ and Cl₂, each have a shift that is fitted to measured formation enthalpies.", "A label such as Mn1 counts that element's sites, in the structure's order.", "The formation energy is relative to Mn's fitted energy, bcc Nb, V's fitted energy and O₂'s fitted energy.", "Our list of phases has no other structure of this formula, so none was compared.", "In our tests on oxides of divalent Mn or Ni, the gap in r²SCAN with a U was mostly too narrow, by up to 1.8 eV.", "r²SCAN+U can choose the wrong magnetic order, or give one to a crystal that really has none."], "caution": "Some of these results are doubtful; see the notes after them.", "values": {"formation_energy_eV_per_atom": -2.719, "energy_above_hull_meV_per_atom": 10, "band_gap_eV": 1.35, "gap_is_direct": false, "least_direct_gap_eV": 1.39, "density_g_per_cm3": 5.1, "volume_Å3_per_atom": 11.43, "magnetic_order": "ferromagnetic", "kind_of_order_is_decided_in_this_method": false, "net_moment_μB_per_formula_unit": 10.0, "dimensions_of_bonding": 3, "is_polar": true, "nearest_neighbours_Å": {"V–O": 1.66, "Nb–O": 1.81, "Mn–O": 2.11}, "neighbours": {"Mn1 and Mn2": "6 O at 2.11 to 2.31 Å [MnO₆ octahedron, angles 78 to 108°]", "Nb1, Nb2 and Nb3": "6 O at 1.81 to 2.34 Å [NbO₆ octahedron, uneven bonds, angles 73 to 108°]", "V": "6 O (5 at 1.66 to 2.03 and 1 at 2.34 Å) [VO₆ octahedron, uneven bonds, angles 76 to 104°]", "O1": "2 Nb at 1.93 and 2.04 Å (134° apart) and 1 V at 2.34 Å", "O2, O3 and O12": "1 Nb at 1.81 Å and 2 Mn at 2.11 to 2.21 Å", "O4": "3 Nb (1 at 1.93, 1 at 2.05 and 1 at 2.33 Å, the nearest two 129° apart)", "O5": "1 V at 1.66 Å and 2 Mn at 2.18 and 2.31 Å", "O6 and O9": "2 Nb at 1.91 to 2.10 Å and 1 Mn at 2.12 to 2.15 Å", "O7": "1 V at 1.83 Å and 2 Nb at 2.09 and 2.34 Å", "O8 and O11": "1 V at 1.78 to 1.99 Å, 1 Nb at 1.93 to 2.12 Å and 1 Mn at 2.13 Å", "O10": "2 Nb at 1.93 and 2.23 Å and 1 V at 2.03 Å"}, "shortest_distances_of_other_pairs_Å": {"Nb–V": 3.23, "Mn–Mn": 3.25, "Nb–Nb": 3.29, "Mn–V": 3.43, "Mn–Nb": 3.48}, "lowest_mixture_of_other_formulas": [{"formula": "MnNb2O6", "space_group": "Pbcn", "share_of_atoms": 0.667, "formation_energy_eV_per_atom": -2.861, "structure_is_from": "the Materials Project"}, {"formula": "Mn2V2O7", "space_group": "C2/m", "share_of_atoms": 0.204, "formation_energy_eV_per_atom": -2.33}, {"formula": "NbVO5", "space_group": "Pnma", "share_of_atoms": 0.13, "formation_energy_eV_per_atom": -2.678, "structure_is_from": "the Materials Project"}], "energy_above_that_mixture_meV_per_atom": 10}, "structure": {"cell": {"a": 5.746, "b": 5.011, "c": 15.339, "beta": 111.32}, "sites": [["Mn", "2a", 0, 0.0055, 0], ["Mn", "2a", 0.3647, 0.4969, 0.5016], ["Nb", "2a", 0.0193, 0.4957, 0.1628], ["Nb", "2a", 0.3366, 0.012, 0.8359], ["Nb", "2a", 0.7088, 0.486, 0.3356], ["V", "2a", 0.6589, 0.0053, 0.659], ["O", "2a", 0.055, 0.1654, 0.2447], ["O", "2a", 0.1388, 0.3534, 0.0789], ["O", "2a", 0.2193, 0.1593, 0.9194], ["O", "2a", 0.3113, 0.3419, 0.7543], ["O", "2a", 0.3962, 0.1439, 0.5878], ["O", "2a", 0.4898, 0.3068, 0.4009], ["O", "2a", 0.5726, 0.1511, 0.2509], ["O", "2a", 0.6737, 0.2954, 0.0995], ["O", "2a", 0.685, 0.1953, 0.9006], ["O", "2a", 0.7942, 0.3298, 0.7408], ["O", "2a", 0.8696, 0.1827, 0.5978], ["O", "2a", 0.9917, 0.339, 0.418]], "relaxed_in": "r²SCAN+U (U = 1.7 eV on Mn and 1 eV on V)", "before_relaxation": {"source": "a calculated one from the Open Quantum Materials Database", "space_group": "Pc", "cell": {"a": 5.748, "b": 5.037, "c": 15.419, "beta": 111.73}, "sites": [["Mn", "2a", 0, 0.0037, 0], ["Mn", "2a", 0.3589, 0.4945, 0.501], ["Nb", "2a", 0.0123, 0.4975, 0.1604], ["Nb", "2a", 0.3303, 0.0091, 0.8356], ["Nb", "2a", 0.703, 0.4902, 0.3343], ["V", "2a", 0.6574, 0.0016, 0.6594], ["O", "2a", 0.0403, 0.1661, 0.2427], ["O", "2a", 0.1365, 0.353, 0.0773], ["O", "2a", 0.2112, 0.1602, 0.9191], ["O", "2a", 0.3076, 0.3391, 0.7535], ["O", "2a", 0.3874, 0.1433, 0.5863], ["O", "2a", 0.4834, 0.313, 0.4009], ["O", "2a", 0.5608, 0.1573, 0.2492], ["O", "2a", 0.6645, 0.3021, 0.0971], ["O", "2a", 0.6817, 0.1888, 0.9008], ["O", "2a", 0.7906, 0.3224, 0.7401], ["O", "2a", 0.8617, 0.1782, 0.5951], ["O", "2a", 0.9893, 0.3382, 0.4178]]}}, "notes_on_the_results": {"notes": ["Through its 6 O, each Mn shares edges with 2 Mn, and corners with 6 Nb and 2 V. Through its 6 O, Nb1 shares edges with 2 V, and corners with 4 Mn and 4 Nb (Nb–O–Nb 125 to 134°). Through their 6 O, Nb2 and Nb3 each share edges with 2 Nb, and corners with 4 Mn, 2 Nb (Nb–O–Nb 125 to 134°) and 2 V. Through its 6 O, V shares edges with 2 Nb, and corners with 4 Mn and 4 Nb.", "The magnetic order is undecided, since the lowest states are too close to rank with confidence.", "The gap depends on the order: in r²SCAN+U and on the same k-points, another state, with opposed spins and no net moment, has a gap that is 0.07 eV wider.", "Occupations of the d shells' natural orbitals, out of 1 for each spin, with U = 1.7 eV on Mn and 1 eV on V: Mn1, majority 0.99 × 3, 0.96 × 2 and minority 0.10, 0.08, 0.03 × 3; Mn2, majority 0.99 × 3, 0.97, 0.95 and minority 0.09 × 2, 0.03 × 3; V, majority 0.38, 0.37, 0.36, 0.32, 0.29 and minority 0.35, 0.34, 0.27, 0.24, 0.22.", "The band gap is indirect, from a point near k = (0.29, 0.38, −0.33) to a point near k = (0.48, 0.21, −0.02). Both edges of the gap belong to the majority spin. The least direct gap within one spin lies at a point near k = (0.37, 0.33, −0.22). Here k is in the reciprocal axes of the conventional cell."]}, "run_times": {"relaxation_and_ground_state": ["The learned potential PET-OMat, first guess at the structure, which DFT may not use (36 atoms): 13 s on 4 vCPUs (AMD EPYC).", "r²SCAN+U single point, 32 runs (spin-polarised): from 13 s (36 atoms, 24 k-points, light settings) to 4.3 min (72 atoms, 48 k-points) on 16 vCPUs, summing to 31 min.", "r²SCAN+U relaxation, 5 runs (spin-polarised): from 37 s (36 atoms, 24 k-points, 6 steps) to 67 s (36 atoms, 24 k-points, 5 steps) on 16 vCPUs (Intel Xeon), summing to 4.8 min.", "r²SCAN+U single point with band energies, 3 runs (36 atoms, 96 k-points, spin-polarised): from 77 s (bands at 30 k-points) to 2.5 min (bands at 45 k-points) on 16 vCPUs (Intel Xeon), summing to 6.2 min.", "Together these used 11 vCPU-hours."]}}